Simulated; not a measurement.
{"series": "Guests making the same hops into vacancies of amorphous Ta₄N₅, in which only the guest changes", "guest": "Zn", "host": "amorphous Ta₄N₅", "what": "One Zn atom on a site of Ta, hopping into a vacancy of that site's element beside it. A real glass needn't diffuse by vacancies, which can close up, above all when it's warm.", "method": "Plane-wave PAW DFT in our DFT code, in neutral cells at the host's own lattice, with a Gaussian smearing of 0.1 eV and no vibrational terms. r²SCAN relaxed the atoms to about 0.025 eV/Å, and ran climbing-image elastic bands to 0.06, at the one k-point (¼, ¼, ¼) and without the program's default test that a top has only one unstable direction. Its energies are single points with a search for lower electronic states, on a shifted 2×2×2 mesh, with a smooth cutoff centred on 510 eV, and are extrapolated to no smearing. PBEsol and RPBE have the same structures, scaled to the host's volume in that functional, with no relaxation or search of their own, so a very low barrier can come out negative. They start from r²SCAN's state, or for a foreign guest from V to Ni afresh, with a moment on it.", "search": "The learned potential PET-MAD-S 1.6 tried 24 random vacancies, each with up to three of its nearest like atoms. 24 stayed open at both ends of a hop with a barrier, and each took its easiest such hop. r²SCAN ran 12 of them for the host's own atom, and these are among those that it confirmed. So they aren't a fair sample of all its sites, and probably favour that atom over a guest. A guest starts from that atom's band. The potential also relaxed three bowed paths for it, and r²SCAN ran the lowest that went another way, if that was about as low. Other neighbours' hops, and the vacancy's way back round the guest, weren't tried.", "definitions": "The substitution energy is that of exchanging a host atom for the guest, with both elements as reservoirs. It and the binding count from any lower state to which the host relaxed once its atom was put back (host_settled_by_eV). A vacancy's formation energy is against its own element too. The binding is positive where the guest makes the vacancy cheaper to form. The barrier is the path's top over its start. The activation over the host's own atom is the guest's barrier, less that atom's on the same hop and less the binding. An element's reference is its crystal, relaxed in each functional: hexagonal close-packed Zn; body-centred cubic Ta. A rate is (kT/h) exp(−barrier/kT), with that prefactor assumed, for a guest that is already at the start. It ignores the hop back, and so is no rate of diffusion. Neighbours lie within 0.45 Å of the sum of the two covalent radii. Charges and volumes are Bader's, and are null where the program warned of unstable basins at or beside the guest, and for Be, whose charges proved erratic. Moments are Hirshfeld's, and in a host that is otherwise no magnet a small one on the cell alone may be an artefact. atoms_near lists those within 3.6 Å of the guest, by their x, y and z from it in Å. band is at the one k-point, and gives each image's distance of the guest from its start in Å, and its energy in eV. Of the other bands, an unfinished one was usually stopped as too high, so its top is no saddle, and one to no well ends under 0.05 eV below its top. band's_warnings are the program's own codes. estimated_change_at_a_relaxed_volume_eV comes from the pressures and the bulk modulus, and isn't included in any value.", "lab_check": "This sort of host hasn't been checked. In metallic glasses, changes between guests in the main method's mean activation over the host's own atom missed those in measured activation energies of diffusion by 105% of their size.", "known_errors": "Sites differ, and one guest's barriers in one host scatter by a median 60% of their mean. A missed path leaves a barrier too high. Twice as many bowed paths from another seed moved 48 barriers by a mean of 0.000 eV (0.0% of their mean size). Going from the one k-point to the mesh moved 1309 barriers of voids and vacancies by a mean of 0.05 eV (5% of their mean size), and a 3×3×3 mesh then moved 16 voids' barriers by a mean of 0.02 eV (1% of their mean size). VASP's r²SCAN, on the same structures, differed from 23 barriers by a mean of 0.005 eV (0.5% of their mean size). The test of a top's order left 13 voids' barriers unchanged, 12 of them in metallic glasses. Three more, in trial cells of nitrides, gave no comparison, as the repeat found a lower start. No larger cell was tried.", "the_host": {"cells": "3 periodic cells with no surface, chosen from four or five for a low energy and no strong Bragg peak, though so small a cell can be partly ordered or demixed. Learned potentials quenched them from the melt (NEP89, under 1 GPa, at about 600 K/ps), with springs to keep hot anions from pairing. The learned PET-MAD-S 1.6 annealed each briefly and kept whichever of 330 or more local disturbances, swaps of unlike atoms among them, lowered it, and r²SCAN relaxed it to about zero stress. Such a glass can still settle further, and a deposited film can be more porous, less pure or crystalline.", "atoms_in_a_cell": {"N": 65, "Ta": 52}, "in_r²SCAN_without_spin": {"density_g_cm3": 12.26, "one_cell's_rough_bulk_modulus_GPa": 240, "states_at_the_Fermi_level_per_eV_and_atom": 0.22, "mean_Bader_charges_e": {"N": -1.66, "Ta": 2.08}}}, "over_the_hops": {"on_Ta_sites": {"substitution_energy_eV": {"count": 4, "mean": {"r²SCAN": 1.82, "PBEsol": 2.15, "RPBE": 1.81}, "r²SCAN's_range": [0.96, 2.4], "r²SCAN's_standard_error": 0.32, "methods'_agreement_beyond_0.05_eV": {"on_each_member's_sign": {"agree": 4, "disagree": 0}, "on_each_pair's_order": {"agree": 6, "disagree": 0}}}, "binding_to_the_vacancy_eV": {"count": 1, "mean": {"r²SCAN": -0.49, "PBEsol": -0.68, "RPBE": -0.43}, "methods'_agreement_beyond_0.05_eV": {"on_each_member's_sign": {"agree": 1, "disagree": 0}}}, "barrier_eV": {"count": 1, "mean": {"r²SCAN": 0.41, "PBEsol": 0.34, "RPBE": 0.37}, "methods'_agreement_beyond_0.05_eV": {"on_each_member's_sign": {"agree": 1, "disagree": 0}}}, "activation_over_the_host's_own_atom_eV": {"count": 1, "mean": {"r²SCAN": -0.48, "PBEsol": -0.38, "RPBE": -0.48}, "methods'_agreement_beyond_0.05_eV": {"on_each_member's_sign": {"agree": 1, "disagree": 0}}}}}, "hops": [{"hop": 1, "cell": 1, "between_sites_of": "Ta", "no_barrier": "From both sites the guest relaxed to within 1 Å of one place, so it makes no hop between them.", "no_binding": "The guest's places with and without the vacancy are 1.1 Å apart, so the difference between two sites might count as binding.", "substitution_energy_eV": {"r²SCAN": 2.4, "PBEsol": 2.73, "RPBE": 2.33}, "barrier_of_the_host's_own_atom_eV": {"r²SCAN": 1.34, "PBEsol": 1.49, "RPBE": 1.34}, "vacancy's_formation_energy_with_no_guest_eV": {"PBEsol": 1.95, "RPBE": 0.97}, "in_r²SCAN": {"with_no_vacancy": {"distance_from_the_site_Å": 0.2, "neighbours": {"N": {"count": 4, "shortest_Å": 2.01, "mean_Å": 2.09}, "Ta": {"count": 6, "shortest_Å": 2.93, "mean_Å": 3.05}}, "charge_e": 1.18, "volume_Å³": 9.5, "moment_μB": 0.0}, "at_the_start": {"neighbours": {"N": {"count": 3, "shortest_Å": 1.85, "mean_Å": 1.98}, "Ta": {"count": 3, "shortest_Å": 2.97, "mean_Å": 3.14}}, "charge_e": 1.18, "volume_Å³": 11.5, "moment_μB": 0.0, "atoms_near": "N -0.50 1.50 -0.96; N 0.60 -1.05 1.53; N -0.12 -1.91 -0.99; N 1.20 1.76 1.51; Ta 1.37 -2.60 0.37; N -2.32 0.01 1.95; Ta -1.16 -1.31 2.61; N 2.71 -1.39 -0.93; N 2.54 1.55 -1.19; Ta 1.63 0.33 2.85; N 0.63 -0.24 -3.28; N -2.96 -1.64 -0.01; Ta 0.92 2.95 -1.52; Ta -0.93 1.31 -3.08; Ta -1.47 -3.18 -0.29; N -2.34 -0.31 -2.62; Ta -0.85 -1.76 -2.94; N -1.59 2.88 1.39; Ta -2.01 2.86 -0.80"}}}, {"hop": 2, "cell": 1, "between_sites_of": "Ta", "no_barrier": "The guest hardly rests at its start, as its path rises by under 0.05 eV, on the band or in the single points.", "no_binding": "The pair falls from its start with hardly any barrier, so that is no resting place.", "doubts": ["Some of these results are doubtful; see the notes after them."], "substitution_energy_eV": {"PBEsol": 2.08, "RPBE": 1.6}, "barrier_of_the_host's_own_atom_eV": {"r²SCAN": 0.24, "PBEsol": 0.23, "RPBE": 0.36}, "vacancy's_formation_energy_with_no_guest_eV": {"r²SCAN": 3.36, "PBEsol": 3.97, "RPBE": 2.84}, "host_settled_by_eV": {"r²SCAN": 0.04}, "in_r²SCAN": {"with_no_vacancy": {"distance_from_the_site_Å": 0.8, "neighbours": {"N": {"count": 2, "shortest_Å": 2.0, "mean_Å": 2.08}, "Ta": {"count": 7, "shortest_Å": 2.62, "mean_Å": 2.97}}, "charge_e": 0.2, "volume_Å³": 14.6, "moment_μB": 0.0}, "at_the_start": {"neighbours": {"N": {"count": 2, "shortest_Å": 1.94, "mean_Å": 1.95}, "Ta": {"count": 5, "shortest_Å": 2.6, "mean_Å": 2.95}}, "charge_e": 0.49, "volume_Å³": 13.7, "moment_μB": 0.0, "atoms_near": "N 1.71 -0.06 0.93; N 0.65 -1.11 -1.49; N -2.23 -1.17 -0.32; Ta -2.44 0.85 -0.31; N 1.65 1.71 -1.39; N -0.38 -1.53 2.48; Ta 0.98 -0.11 2.79; Ta -0.28 2.55 1.64; Ta 0.82 0.48 -2.93; Ta 2.38 1.90 0.53; N -1.16 -0.34 -3.13; N -0.69 0.99 3.14; N -2.28 2.26 1.18; Ta 0.30 3.28 -1.24; Ta -2.07 -1.84 -2.17"}}, "notes_on_the_results": {"doubts": ["At the start, a host atom lies over 1 Å from its place in the hop of the host's own atom."]}}, {"hop": 3, "cell": 3, "between_sites_of": "Ta", "no_barrier": "From both sites the guest relaxed to within 1 Å of one place, so it makes no hop between them.", "no_binding": "The guest's places with and without the vacancy are 2.4 Å apart, so the difference between two sites would count as binding.", "doubts": ["At the start, the guest lies over 1 Å from its place in the hop of the host's own atom."], "substitution_energy_eV": {"r²SCAN": 2.24, "PBEsol": 2.47, "RPBE": 2.25}, "barrier_of_the_host's_own_atom_eV": {"r²SCAN": 0.69, "PBEsol": 0.67, "RPBE": 0.8}, "vacancy's_formation_energy_with_no_guest_eV": {"r²SCAN": 1.88, "PBEsol": 2.37, "RPBE": 1.44}, "in_r²SCAN": {"with_no_vacancy": {"distance_from_the_site_Å": 0.2, "neighbours": {"N": {"count": 4, "shortest_Å": 2.0, "mean_Å": 2.07}, "Ta": {"count": 5, "shortest_Å": 2.73, "mean_Å": 2.93}}, "charge_e": 1.02, "volume_Å³": 10.1, "moment_μB": 0.0}, "at_the_start": {"neighbours": {"N": {"count": 4, "shortest_Å": 1.94, "mean_Å": 2.01}, "Ta": {"count": 4, "shortest_Å": 3.02, "mean_Å": 3.17}}, "charge_e": 1.26, "volume_Å³": 9.9, "moment_μB": 0.0}}}, {"hop": 4, "cell": 3, "between_sites_of": "Ta", "barrier_eV": {"r²SCAN": 0.41, "PBEsol": 0.34, "RPBE": 0.37}, "end_over_start_eV": {"r²SCAN": -0.58, "PBEsol": -0.83, "RPBE": -0.58}, "substitution_energy_eV": {"r²SCAN": 0.96, "PBEsol": 1.31, "RPBE": 1.05}, "binding_to_the_vacancy_eV": {"r²SCAN": -0.49, "PBEsol": -0.68, "RPBE": -0.43}, "activation_over_the_host's_own_atom_eV": {"r²SCAN": -0.48, "PBEsol": -0.38, "RPBE": -0.48}, "barrier_of_the_host's_own_atom_eV": {"r²SCAN": 1.38, "PBEsol": 1.4, "RPBE": 1.28}, "vacancy's_formation_energy_with_no_guest_eV": {"r²SCAN": 1.38, "PBEsol": 1.85, "RPBE": 1.02}, "log10_of_the_hop's_rate_per_s": {"100 °C": {"r²SCAN": 7.4, "PBEsol": 8.3, "RPBE": 7.9, "spread": 0.9}, "400 °C": {"r²SCAN": 10.1, "PBEsol": 10.6, "RPBE": 10.4, "spread": 0.5}}, "in_r²SCAN": {"with_no_vacancy": {"distance_from_the_site_Å": 0.7, "neighbours": {"N": {"count": 4, "shortest_Å": 1.88, "mean_Å": 2.11}, "Ta": {"count": 5, "shortest_Å": 2.84, "mean_Å": 3.05}}, "charge_e": 1.1, "volume_Å³": 11.3, "moment_μB": 0.0}, "at_the_start": {"neighbours": {"N": {"count": 4, "shortest_Å": 1.91, "mean_Å": 2.07}, "Ta": {"count": 6, "shortest_Å": 2.75, "mean_Å": 3.02}}, "charge_e": 1.14, "volume_Å³": 10.3, "moment_μB": 0.0}, "at_the_top": {"neighbours": {"N": {"count": 4, "shortest_Å": 1.89, "mean_Å": 2.09}, "Ta": {"count": 5, "shortest_Å": 2.61, "mean_Å": 2.95}}, "charge_e": 1.15, "volume_Å³": 9.9, "moment_μB": 0.0}, "moving_most_across_the_top": "the guest", "at_the_end": {"neighbours": {"N": {"count": 5, "shortest_Å": 1.97, "mean_Å": 2.12}, "Ta": {"count": 6, "shortest_Å": 2.85, "mean_Å": 3.06}}, "charge_e": 1.18, "volume_Å³": 9.7, "moment_μB": 0.0}, "jump_Å": 3.07, "neighbours_left_behind": 6, "other_atoms_that_moved_over_1_Å": [], "band": [[0.0, 0.0], [0.2, 0.05], [0.8, 0.33], [1.5, 0.44], [2.1, 0.26], [2.7, -0.28], [3.0, -0.45], [3.1, -0.59]], "moved_with_spin": false, "rise_in_the_cell's_pressure_from_start_to_top_GPa": 0.1, "estimated_change_at_a_relaxed_volume_eV": {"barrier": 0.0}}}], "run_times": ["r²SCAN relaxations and elastic bands in our DFT code, for a hop into a vacancy, 5 runs (116 atoms): 39 to 61 s each on one H200.", "searches for lower electronic states, and single points in r²SCAN, PBEsol and RPBE, in our DFT code, 14 runs (116 to 117 atoms): 38 to 170 s each on one H200.", "a search for paths on the learned potential PET-MAD-S 1.6, 4 runs (116 atoms): 69 to 703 s each on 4 vCPUs (AMD EPYC).", "r²SCAN relaxations and elastic bands in our DFT code, for a hop into a vacancy, 3 runs (116 atoms): 195 to 1,165 s each on 16 vCPUs (AMD EPYC, Intel Xeon).", "r²SCAN relaxations in our DFT code, of a guest on the host's site, 4 runs (117 atoms): 365 to 431 s each on 8 vCPUs (AMD EPYC).", "r²SCAN relaxation of an element's crystal in our DFT code, 2 runs (1 to 2 atoms): 9 to 11 s each on 8 vCPUs (AMD EPYC).", "PBEsol relaxation of an element's crystal in our DFT code, 2 runs (1 to 2 atoms): 6 to 8 s each on 8 vCPUs (AMD EPYC).", "RPBE relaxation of an element's crystal in our DFT code, 2 runs (1 to 2 atoms): 7 to 9 s each on 8 vCPUs (AMD EPYC).", "searches for lower electronic states, and single points in r²SCAN, PBEsol and RPBE, in our DFT code, 2 runs (117 atoms): 46 to 49 s each on one H100."]}